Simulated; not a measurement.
{"formula": "MgSc2Te4", "space_group": "Fd-3m", "property": "band gap's change with temperature", "method": {"name": "the non-adiabatic theory of Allen, Heine and Cardona, with r²SCAN's electrons and harmonic phonons from displaced atoms in a supercell, and a learned potential's thermal expansion", "program": "VASP 6.6.1, with our DFT code for the Born charges, the electronic permittivity and the expansion's effect on the gap; UPET 0.3.1 for the learned potentials; phonopy 4.13.0 to test the phonons; and our own scripts for the force constants, the longest polar waves, Fröhlich's estimate and the expansion", "known_error": "In our tests on tetrahedral group IV, III–V and II–VI semiconductors, 12 slopes near 300 K were typically 12% off measurement, mostly too gentle, and 15 zero-point shifts 40% off (most against the values in Miglio et al., arXiv:2011.12765), mostly too large in size, but other crystals may err far more: in LiH the method missed nearly all of the gap's measured fall from 0 to 300 K."}, "notes": ["Each shift, and each change of the cell, is from the static crystal, whose atoms are at rest. A band edge's shift is positive upward in energy. The edges' wave vectors are the ground state's, and a real or warm crystal may order its valleys otherwise. Excitons, spin–orbit coupling and the phonons' anharmonicity are left out.", "The thermal expansion is by the quasi-harmonic approximation to first order, in the learned potential PET-OMAD, on a structure that the potential relaxed and DFT didn't. Its strains are put on the cell that is given, and DFT gives their effect on the gap.", "Such potentials' expansions are typically 10 to 20% off measurement, and sometimes far more.", "The phonons were calculated in one supercell, of 56 atoms and with one wave vector for its electrons, and interpolated to a mesh of 10×10×10, with a correction for longer polar waves.", "With Te, spin–orbit coupling can change an edge and its shift.", "The vibrations are calculated without rVV10, in the cell that was relaxed with it.", "Fröhlich's binding, αħω, is what the field of the polar phonons alone would give a carrier at its band edge, and is only for comparison. Its mass is the square of the mean of √m over directions and over the edge's bands, a polar phonon's energy from the edge.", "The gap at 300 K is the ground state's gap without spin–orbit coupling plus the shift, so it has that gap's error.", "The remaining notes are on the crystal's structure and ground state.", "Without spin–orbit coupling, a narrow gap in r²SCAN+rVV10 of a compound of Sb, Te, Hg or Tl can be too wide as well as too narrow.", "With spin–orbit coupling a gap in r²SCAN+rVV10 is usually too narrow, so it needn't be nearer the real one than the gap without."], "caution": "Some of these results are doubtful; see the notes after them.", "structure": {"origin_choice": 2, "cell": {"a": 12.054}, "sites": [["Mg", "8a", 0.125, 0.125, 0.125], ["Sc", "16d", 0.5, 0.5, 0.5], ["Te", "32e", 0.2573, 0.2573, 0.2573]], "relaxed_in": "r²SCAN+rVV10", "starting_structure": "a calculated one, made by putting other elements into a structure from the Materials Project or the Crystallography Open Database and relaxing it with the learned potential PET-OMat"}, "values": {"slope_at_300_K_meV_per_K": -0.06, "zero_point_shift_meV": -39, "shift_at_300_K_meV": -47, "change_from_0_to_300_K_meV": -8, "band_gap_at_300_K_in_r²SCAN+rVV10_eV": 0.7, "by_vibrations_at_a_fixed_lattice": {"slope_at_300_K_meV_per_K": -0.1, "zero_point_shift_meV": -46, "shift_at_300_K_meV": -62}, "by_thermal_expansion": {"slope_at_300_K_meV_per_K": 0.04, "zero_point_shift_meV": 7, "shift_at_300_K_meV": 15}, "valence_edge_at_a_fixed_lattice": {"at": "Γ", "slope_at_300_K_meV_per_K": 0.13, "zero_point_shift_meV": 26, "shift_at_300_K_meV": 55}, "conduction_edge_at_a_fixed_lattice": {"at": "Γ", "slope_at_300_K_meV_per_K": 0.03, "zero_point_shift_meV": -20, "shift_at_300_K_meV": -7}, "frohlich_coupling": {"hole": 0.81, "electron": 0.72}, "frohlich_binding_meV": {"hole": 25, "electron": 22}, "frohlich_mass_m_e": {"hole": 0.5, "electron": 0.41}, "mean_electronic_permittivity": 8.3, "mean_static_permittivity": 15.0, "mean_polar_phonon_meV": 31, "mean_phonon_meV": 18, "rms_displacement_along_one_axis_pm": {"Mg": {"0 K": 6.2, "300 K": 12.2}, "Sc": {"0 K": 5.1, "300 K": 11.5}, "Te": {"0 K": 4.1, "300 K": 10.9}}, "volume_change_in_a_learned_potential_percent": {"0 K": 0.4, "300 K": 0.8}}, "ground_state": {"method": "r²SCAN+rVV10", "program": "our DFT code", "energy_above_hull_meV_per_atom": 8, "band_gap_eV": 0.74, "band_gap_with_spin_orbit_eV": 0.45, "magnetic_order": "none"}, "notes_on_the_results": {"notes": ["A second learned potential, PET-MAD, gives its own expansion, likewise of a structure that it relaxed, which moves the gap by +6 meV at 0 K and +11 meV at 300 K, with a slope of +0.030 meV/K.", "Halving that mesh moves the shifts at 0 and 300 K by 15 and 4 meV, and the slope by 0.06 meV/K, so they are rough.", "In VASP's runs for the vibrations, the gap between the wave vectors of the ground state's edges is 0.76 eV before any shift."]}, "run_times": {"this_property": ["Our DFT code, r²SCAN single point (14 atoms, 5×5×5 k-mesh): 17 s on 4 vCPUs (Intel Xeon).", "Our DFT code, r²SCAN DFPT permittivity and Born charges with their ground state (14 atoms, 5×5×5 k-mesh, further k-points of its own for the field's response): 1.9 min on 4 vCPUs (AMD EPYC).", "The learned potential PET-OMAD, relaxation, and quasi-harmonic phonons in supercells (14-atom unit cell): 45 s on 4 vCPUs (Intel Xeon).", "Our DFT code, r²SCAN+rVV10 single point, 7 runs (14 atoms, 5×5×5 k-mesh): 19 to 29 s each on 4 vCPUs (Intel Xeon), summing to 2.9 min.", "Our DFT code, r²SCAN+rVV10 single point with band energies, 7 runs (14 atoms, 4×4×4 k-mesh, bands at 8 k-points): 16 to 27 s each on 4 vCPUs (Intel Xeon), summing to 2.5 min.", "The learned potential PET-MAD, relaxation, and quasi-harmonic phonons in supercells (14-atom unit cell): 52 s on 4 vCPUs (Intel Xeon)."]}}